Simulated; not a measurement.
{"formula": "Sc2Fe3Ru", "space_group": "P6_3/mmc", "property": "electric field gradients and quadrupole couplings", "method": {"name": "r²SCAN", "program": "dft", "known_error": "In our tests on 74 crystals, none a known magnet or with a U, 83 quadrupole couplings lay typically 10% from the measured ones, but small ones can be far off, and in four salts with nearly degenerate d orbitals Fe's Mössbauer splittings were mostly 1.6 to 3 times too large."}, "notes": ["The gradients are for atoms at rest. Vzz is the tensor's principal value of largest size. A coupling is the size of eQVzz/h, for the isotope's tabulated quadrupole moment Q (Stone, IAEA, INDC(NDS)-0833, 2021).", "The gradients are those of the magnetic state, whose order, uneven filling of the orbitals or slight distortion can give a site a gradient or an asymmetry that the structure's symmetry forbids. Where it makes a site's atoms differ, the largest is given. An NQR line leaves out the hyperfine field of that order, which would split it.", "The remaining notes are on the crystal's structure and ground state.", "r²SCAN puts the magnetic metals Cr, Fe and Co too low in energy beside many of their compounds, so one that has been made can seem unstable, most of all where that element is among its competing phases.", "r²SCAN can give a metal moments that are too large, or that the real one lacks, and can choose the wrong order."], "caution": "Some of these results are doubtful; see the notes after them.", "values": {"sites": {"Sc": {"Vzz_1e21_V_per_m2": 0.36, "asymmetry": 0.0, "Vzz_axis": "along c (towards a neighbouring Sc)", "isotope": "45Sc", "quadrupole_coupling_size_MHz": 1.9, "highest_NQR_line_MHz": 0.408}, "Fe": {"Vzz_1e21_V_per_m2": -4.92, "asymmetry": 0.21}, "Ru": {"Vzz_1e21_V_per_m2": -5.83, "asymmetry": 0.0, "isotope": "101Ru", "quadrupole_coupling_size_MHz": 64.8, "highest_NQR_line_MHz": 19.4}}}, "structure": {"cell": {"a": 4.998, "c": 8.39}, "sites": [["Sc", "4f", "1/3", "2/3", 0.0631], ["Fe", "6h", 0.8304, 0.6608, 0.25], ["Ru", "2a", 0, 0, 0]], "relaxed_in": "r²SCAN", "starting_structure": "a calculated one from the Materials Project"}, "ground_state": {"method": "r²SCAN", "program": "dft", "energy_above_hull_meV_per_atom": 21, "magnetic_order": "ferrimagnetic"}, "notes_on_the_results": {"notes": ["At Fe and Ru, a coarser mesh of k-points may change the gradient by up to a quarter, or by 0.04 × 10²¹ V/m² where it is small.", "The remaining notes are on the crystal's structure and ground state.", "Another structure of this formula, one from Alexandria in space group R-3m, lies 20 meV per atom below the crystal."]}, "run_times": {"this_property": ["r²SCAN single point with electric field gradients, 2 runs (12 atoms, spin-polarised): 21 s (600 k-points) and 40 s (1,352 k-points) on 16 vCPUs (AMD EPYC)."]}}